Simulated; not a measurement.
{"formula": "C6H15BrN3NaO3", "space_group": "P31c", "property": "lattice thermal conductivity", "of": {"temperature_K": 300}, "method": {"name": "the phonons' Boltzmann equation with three-phonon, four-phonon and isotope scattering, and wave-like tunnelling between branches, on forces from r²SCAN+rVV10", "program": "The DFT code, phono3py 4.13 and FourPhonon 1.3, with our own scripts for the force constants", "known_error": "In our tests near 300 K, some in PBEsol, crystals that were too anharmonic for this method or had imaginary modes came out at 0.3 to 4 times the measured value."}, "notes": ["An element's sites are numbered in the order in which the structure lists them.", "Wavevectors q are in the reciprocal axes of the conventional cell.", "The remaining notes are on the crystal's structure and ground state.", "The gap in r²SCAN+rVV10 is typically 20 to 30% too narrow, by our tests."], "caution": "Some of these results are doubtful; see the notes after them.", "values": {"conductivity_W_per_m_K": null}, "structure": {"cell": {"a": 7.984, "c": 8.732}, "sites": [["Na", "2b", "1/3", "2/3", -0.0035], ["C", "6c", 0.1402, 0.4986, 0.4018], ["C", "6c", 0.1619, 0.6909, 0.3509], ["O", "6c", 0.1317, 0.6867, 0.1893], ["N", "6c", 0.0505, 0.3904, 0.8583], ["H", "6c", 0.0565, 0.2695, 0.886], ["H", "6c", 0.0601, 0.4, 0.7422], ["H", "6c", 0.0493, 0.708, 0.4087], ["H", "6c", 0.0913, 0.781, 0.166], ["H", "6c", 0.1461, 0.5043, 0.5274], ["Br", "2a", 0, 0, 0.1014]], "relaxed_in": "r²SCAN+rVV10", "starting_structure": "a measured one from the Crystallography Open Database"}, "ground_state": {"method": "r²SCAN+rVV10", "program": "dft", "energy_above_hull_meV_per_atom": 130, "magnetic_order": "none"}, "notes_on_the_results": {"notes": ["The conductivity isn't settled, since the calculation gives its phonons a mean width of 29.7% of their frequencies, counting none as over 100%, which is too wide for the method, whose limit is 8%. That width may be the method's error, since the crystal has stiff bonds, with phonons up to 3523 cm⁻¹, and where such bonds swing, as in a molecular ion, this method can overstate four-phonon scattering. Without four-phonon scattering, whose calculated rates are unsure once they are so high, the mean width would be 2.5%. The fitted force constants give no imaginary phonon.", "The solution itself came to 1.95 W/(m K), as a mean over directions. That and the figures below may be far off, and count as no values. In our tests, crystals that were too anharmonic mostly came out at 0.4 to 0.9 times their measured conductivities, but CuI at 4 times. The force constants were fitted to the forces in 48 randomly displaced supercells, with Born charges found by perturbation theory with r²SCAN.", "By direction, the solution came to 1.75 W/(m K) in the plane of a and b, and 2.36 along c.", "The heat capacity is 1.88 MJ/(m³ K). In displacements as large as classical thermal motion's, the cubic forces are 12% of the harmonic ones. The strongest bonds set that figure, which says little of a loosely held atom. Over all the modes, most of which carry little heat, the phonons' widths are on average 29.7% of their frequencies, and would be 2.5% without four-phonon scattering. Four-phonon collisions make 41% of the scattering of those that carry the heat.", "Half of the heat is carried by phonons below 41 cm⁻¹, and nine tenths below 65, in a spectrum that reaches 3523 and whose widest gap runs from 1619 to 2997. Half is carried by free paths of over 9.7 nm, in modes that hold 0.93% of the heat capacity. Half is carried by phonons that are faster than 2.2 km/s, and half by those that live longer than 4.6 ps. These medians follow whichever modes still carry the heat, so more scattering can raise them.", "By frequency, 24% of the heat is carried below 30 cm⁻¹, and from there, in steps of 10 cm⁻¹, the shares are 23, 31, 5, 7, 3 and 1%, with 4% above 90. By branch, counted from the lowest at each wavevector, the first 6 carry 30, 31, 21, 1, 8 and 1%, and the other 168 together 7%.", "These are the 8 modes with the largest shares of the heat on this mesh of 75 wavevectors, each with its number of equivalent wavevectors, its frequency, speed and lifetime, and their joint share: branch 3 at q = (1/5, 0, 0), ×6, 44 cm⁻¹, 4.1 km/s, 5.1 ps, 18.2%; branch 2 at q = (1/5, 0, 1/3), ×12, 39 cm⁻¹, 2.2 km/s, 4.4 ps, 10.8%; branch 2 at q = (1/5, 0, 0), ×6, 27 cm⁻¹, 2.7 km/s, 6.5 ps, 10.1%; branch 1 at q = (1/5, 0, 1/3), ×12, 35 cm⁻¹, 2.0 km/s, 4.6 ps, 8.9%; branch 1 at q = (1/5, 0, 0), ×6, 22 cm⁻¹, 2.2 km/s, 8.1 ps, 8.5%; branch 5 at q = (1/5, 0, 1/3), ×12, 62 cm⁻¹, 2.9 km/s, 1.3 ps, 5.7%; branch 2 at q = (1/5, 1/5, 0), ×6, 42 cm⁻¹, 2.0 km/s, 5.0 ps, 3.8%; branch 1 at q = (1/5, 1/5, 0), ×6, 40 cm⁻¹, 2.2 km/s, 3.6 ps, 3.2%. The modes nearest Γ also stand for the longer waves that the mesh misses, so their shares, and those of the lowest frequencies, depend on the mesh. The four-phonon rates are sampled at random, so the lifetime and share of a mode that is scattered mostly that way can be far off.", "It would be 24% higher without four-phonon scattering, the same with one isotope of each element, and the same by relaxation times. Tunnelling between modes gives 75% of it, or 1.5 W/(m K), which is left out of the shares of the heat above. Our own correction for the longest sound waves, which phono3py's mesh samples poorly, gives 6% of the conductivity. In grains of 100 nm, whose walls scatter every phonon, it is 1.89 W/(m K), or 97% as much. That includes 1.5 W/(m K) of tunnelling, which was calculated again with the walls' scattering added to the modes' widths. Of the heat in those grains, tunnelling aside, half is carried below 42 cm⁻¹ and nine tenths below 71, and the lowest three branches carry 81%. With tunnelling, the conductivity within such a grain is 1.68 W/(m K) along a, 1.68 along b and 2.32 along c. Tunnelling isn't calculated again for the mean values without four-phonon scattering and with one isotope of each element, but is held at 1.5 W/(m K).", "By the fitted force constants, the lowest optical mode at Γ is 53 cm⁻¹, with 43% of its kinetic energy on C (23% on C1 and 19% on C2), 24% on N, 11% on H and 10% on O; and the lowest mode of the waves that double the cell, at A, is 41 cm⁻¹, moving the atoms mostly perpendicular to c, with 31% of its kinetic energy on C (16% on C1 and 15% on C2), 26% on Br, 17% on N and 13% on O. A mode can be low because its atoms are heavy, so these shares needn't show which atom is held most loosely.", "At 300 K its phonons are strongly damped. Heat then also shifts their frequencies, which is left out, and can change the value by a third or more. The widths and the four-phonon share may be too high, and the conductivity too low, since the crystal has stiff bonds, with phonons up to 3523 cm⁻¹, and where such bonds swing, as in a molecular ion, this method can overstate four-phonon scattering. Hydrogen's zero-point motion is large, and its effect on the force constants is left out. In our test, r²SCAN gave LiH 1.5 times its measured conductivity, and NaH 3 times a pressed pellet's.", "A separate calculation of its harmonic spectrum, by frozen waves, found no imaginary mode at its own wavevectors."]}, "run_times": {"this_property": ["Drawing of randomly displaced supercells: 12 s on 4 vCPUs (AMD EPYC).", "r²SCAN+rVV10 single point, 52 runs: from 8 s (174 atoms, 2 k-points) to 43 s (290 atoms, 6 k-points) on 16 vCPUs (AMD EPYC), summing to 14 min.", "r²SCAN DFPT permittivity and Born charges with their ground state (58 atoms, 3×3×3 k-mesh, further k-points of its own for the field's response): 21 s on 16 vCPUs (AMD EPYC).", "phono3py and FourPhonon, phonon Boltzmann transport with three-phonon scattering and randomly sampled four-phonon processes, after a fit of force constants to given forces (58 atoms, 75 three-phonon q-points): 12 min on 16 vCPUs (Intel Xeon).", "Together these used 6.8 vCPU-hours."]}}